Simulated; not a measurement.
{"formula": "Sr9Cu2Zn4O14", "space_group": "C2/m", "property": "effective masses", "method": {"name": "r²SCAN without spin–orbit coupling or phonons, as the bare bands' conductivity masses, averaged over each edge's carriers at 300 K", "program": "The DFT code and BoltzTraP2 26.3.1", "known_error": "We have no test on bands as narrow as its holes', whose masses depend strongly on the functional, and whose real carriers often hop as small polarons, while in our tests the electrons' masses of 12 semiconductors were 8% off HSE06's."}, "notes": ["A carrier's mass is the harmonic mean over directions.", "The distance to the next band is the least at one k-point, among the states within 0.1 eV of the edge.", "A density-of-states mass gives the effective density of states at 300 K, and can lie under the conductivity mass where a band isn't parabolic.", "Values are capped at 50 mₑ. A heavier mass is only rough, and the interpolation's noise can make it far too light.", "Coordinates of k are in the reciprocal axes of the conventional cell.", "The remaining notes are on the crystal's structure and ground state.", "r²SCAN binds monovalent Cu in oxides too weakly against divalent Cu and the metal, by about 0.1 eV for each Cu atom in our test against measurement. So it makes Cu₂O unstable against CuO and Cu, though the real one is stable.", "r²SCAN puts Cu's and Ag's filled d levels too high, so such a compound's gap is typically 0.8 to 1.5 eV too narrow, and can close."], "caution": "Some of these results are doubtful; see the notes after them.", "values": {"electron_mass_mₑ": 0.58, "electron_masses_by_direction_mₑ": {"along b": 0.37, "at 4° from a": 0.5, "at 4° from the normal to the ab plane": 2.1}, "electron_density_of_states_mass_mₑ": 0.67, "effective_density_of_conduction_states_at_300_K_per_cm3": 1.4e+19, "conduction_bottom_at": "Γ", "distance_to_the_next_conduction_band_eV": 0.63, "hole_mass_mₑ": 14, "hole_masses_by_direction_mₑ": {"along b": 7.1, "along a": 14, "normal to the ab plane": "over 50"}, "hole_density_of_states_mass_mₑ": 9.2, "effective_density_of_valence_states_at_300_K_per_cm3": 7e+20, "valence_top_at": "Γ", "distance_to_the_next_valence_band_eV": 0.0}, "structure": {"cell": {"a": 22.109, "b": 3.614, "c": 11.298, "beta": 98.62}, "sites": [["Sr", "2a", 0, 0, 0], ["Sr", "4i", 0.0096, 0, 0.3087], ["Sr", "4i", 0.1866, 0, 0.3977], ["Sr", "4i", 0.1862, 0, 0.7251], ["Sr", "4i", 0.1934, 0, 0.0703], ["Cu", "4i", 0.3933, 0, 0.1238], ["Zn", "4i", 0.3899, 0, 0.7972], ["Zn", "4i", 0.3975, 0, 0.4616], ["O", "4i", 0.0811, 0, 0.5906], ["O", "4i", 0.0936, 0, 0.1437], ["O", "4i", 0.2974, 0, 0.7689], ["O", "4i", 0.3033, 0, 0.4297], ["O", "4i", 0.3095, 0, 0.0986], ["O", "4i", 0.4114, 0, 0.6355], ["O", "4i", 0.4748, 0, 0.1497]], "relaxed_in": "r²SCAN", "starting_structure": "a measured one from the Crystallography Open Database"}, "ground_state": {"method": "r²SCAN", "program": "dft", "energy_above_hull_meV_per_atom": 2, "magnetic_order": "none"}, "notes_on_the_results": {"notes": ["Holes, whose edge lies at Γ: 7.06 mₑ along b, 14.3 along a and 1500 normal to the ab plane, with a harmonic mean of 14.1. Their density-of-states mass, with all bands and valleys, is 9.24 mₑ. At the edge's own wavevector, the next band lies 0.08 eV lower. Among the states within 0.1 eV of the edge, that vertical distance falls to zero.", "HSE06 puts the valence top at zone-boundary point k = (0.5, 0.5, −0.5), so the holes' masses may differ from these."]}, "run_times": {"this_property": ["r²SCAN single point with band energies, 6 runs (29 atoms, 40 k-points): from 8 s (bands at 1 k-point) to 48 s (bands at 320 k-points) on 16 vCPUs (AMD EPYC), summing to 2.8 min.", "BoltzTraP2, band interpolation and Boltzmann transport (29 atoms, 7 bands, 359 irreducible k-points): 5 s on 4 vCPUs (AMD EPYC).", "Together these used 45 vCPU-minutes."]}}